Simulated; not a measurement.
{"formula": "LiAg2NpS4", "space_group": "P2/m", "property": "Bader charges", "method": {"name": "r²SCAN, with Bader's analysis of the density", "program": "our DFT code", "known_error": "In our tests on over 100 crystals, our DFT code's and VASP's mean charges of an element differed by 0.01 e in the median, and by about 0.3 e at most, in perchlorates, where our DFT code's match a calculation with all the electrons."}, "notes": ["Sites are numbered by element in the order of the structure's list, and are given only where an element's atoms differ by 0.05 e or more.", "A Bader charge is not an oxidation state: in a salt it's usually smaller, and in an alloy it also counts how the atoms share the space.", "Our own script averages the atoms' charges, and gives any maximum of the density on a bond between two like atoms of a non-metal or metalloid to those atoms.", "Electrons between the atoms, as in an electride, count as an atom's unless the density has a maximum there.", "The values leave out spin–orbit coupling.", "The remaining notes are on the crystal's structure and ground state.", "A partly filled 5f shell has several states in r²SCAN, and a calculation can end in one that is up to 0.1 eV per atom above the lowest, with another gap and another ranking of the magnetic orders.", "The ground state's moments on neptunium are the spins alone, without the orbital moments that spin–orbit coupling brings. The real moments on neptunium, and their order, may be quite different, or they may vanish.", "r²SCAN puts the filled 5f levels of neptunium too high and the empty ones too low, which can close a gap.", "r²SCAN can give a metal moments that are too large, or that the real one lacks, and can choose the wrong order."], "caution": "The crystal's structure or ground state is in some doubt; see the notes after the results.", "values": {"mean_charges_e": {"Li": 0.9, "Ag": 0.53, "Np": 2.0, "S": -0.99}, "charges_of_unlike_sites_e": {"S1": -1.02, "S2": -0.96}, "mean_basin_volumes_Å3": {"Li": 3.7, "Ag": 18.0, "Np": 18.2, "S": 24.8}}, "structure": {"cell": {"a": 6.32, "b": 4.007, "c": 6.525, "beta": 107.88}, "sites": [["Li", "1a", 0, 0, 0], ["Ag", "1e", 0.5, 0.5, 0], ["Ag", "1g", 0.5, 0, 0.5], ["Np", "1f", 0, 0.5, 0.5], ["S", "2m", 0.2384, 0, 0.7434], ["S", "2n", 0.2335, 0.5, 0.2456]], "relaxed_in": "r²SCAN", "starting_structure": "a calculated one from the Alexandria database"}, "ground_state": {"method": "r²SCAN", "program": "our DFT code", "energy_above_hull_meV_per_atom": 77, "magnetic_order": "antiferromagnetic"}, "notes_on_the_results": {"notes": ["The remaining notes are on the crystal's structure and ground state.", "The ground state's bands, in r²SCAN, touch or overlap only slightly, and that functional can close a real gap."]}, "run_times": {"this_property": ["Our DFT code, r²SCAN single point with Bader charges (16 atoms, 288 k-points, spin-polarised): 1.7 min on 16 vCPUs (Intel Xeon)."]}}